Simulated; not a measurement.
{"formula": "MnNiIr2", "space_group": "I-4m2", "property": "Mössbauer parameters", "of": {"nucleus": "193Ir"}, "method": {"name": "r²SCAN", "program": "dft", "known_error": "These runs use the DFT code's usual PAW data, as the ground state did."}, "notes": ["The hyperfine field rests on the calculated magnetic order, leaves out its orbital and dipolar parts, which can be as large, and isn't given as a value. It has hardly been tested at this nucleus, and may be several times off.", "Spin–orbit coupling is left out, which can move the gradients at and beside Ir. In our tests it moved some heavy elements' by next to nothing, and Bi's in Bi₂Se₃ by over half.", "The gradients are those of the magnetic state, whose order, uneven filling of the orbitals or slight distortion can give a site a gradient or an asymmetry that the structure's symmetry forbids.", "The remaining notes are on the crystal's structure and ground state.", "r²SCAN can give a metal moments that are too large, or that the real one lacks, and can choose the wrong order."], "values": {"sites": {"Ir1": {"isomer_shift_mm_per_s": 0.72, "quadrupole_splitting_mm_per_s": -0.83, "Vzz_1e21_V_per_m2": -5.39, "asymmetry": 0, "Vzz_axis": "along c", "contact_hyperfine_field_T": null}, "Ir2": {"isomer_shift_mm_per_s": 0.67, "quadrupole_splitting_mm_per_s": -0.45, "Vzz_1e21_V_per_m2": -2.95, "asymmetry": 0, "Vzz_axis": "along c", "contact_hyperfine_field_T": null}}, "mean_isomer_shift_mm_per_s": 0.7}, "structure": {"cell": {"a": 3.697, "c": 7.645}, "sites": [["Mn", "2a", 0, 0, 0], ["Ni", "2c", 0, 0.5, 0.25], ["Ir", "2b", 0, 0, 0.5], ["Ir", "2d", 0, 0.5, 0.75]], "relaxed_in": "r²SCAN", "starting_structure": "a calculated one from the Alexandria database"}, "ground_state": {"method": "r²SCAN", "program": "dft", "energy_above_hull_meV_per_atom": 59, "magnetic_order": "antiferromagnetic"}, "notes_on_the_results": {"notes": ["The parameters are for atoms at rest. Velocities are for the γ ray of 73 keV. The splitting has the sign of eQVzz, for the ground level's tabulated quadrupole moment Q of +751 mb (Stone, IAEA, INDC(NDS)-0833, 2021). A site's number counts its element's sites in the structure's order.", "At Ir1 the calculation gives a contact hyperfine field of size 54.7 T.", "At Ir2 the calculation gives a contact hyperfine field of zero.", "By Löwdin's projections in the DFT code, Ir1's d orbitals hold 8.01 electrons, and dxy + dx²−y² − (dxz + dyz)/2 − dz² is +0.07, with z along the axis of Vzz; Ir2's d orbitals hold 8.00 electrons, and dxy + dx²−y² − (dxz + dyz)/2 − dz² is +0.09, with z along the axis of Vzz. These counts move charge from anions to cations, so they compare only between sites with like neighbours, and to about 0.03 electron. A positive imbalance makes Vzz more positive, but uneven p orbitals, which aren't counted, often outweigh it.", "The isomer shift is against Ir metal, from the density at the nucleus by a straight line that is fitted to the measured shifts of 7 sites. So few sites make the known error itself unsure, and five of them are complex ions, which we calculated in salts of our own choice."]}, "run_times": {"this_property": ["r²SCAN single point with electric field gradients (8 atoms, 3,872 k-points, spin-polarised): 65 s on 16 vCPUs (Intel Xeon).", "r²SCAN single point with electric field gradients on a coarser k-mesh as a check (8 atoms, 1,728 k-points, spin-polarised): 4.2 min on 4 vCPUs (Intel Xeon).", "r²SCAN single point (8 atoms, 968 k-points, spin-polarised): 5.5 min on 4 vCPUs (Intel Xeon).", "Together these used 56 vCPU-minutes."]}}